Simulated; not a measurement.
{"formula": "LaRhN3", "space_group": "Cmmm", "property": "plasma frequency and Fermi velocity", "method": {"name": "r²SCAN", "program": "The DFT code and BoltzTraP2 26.3.1", "known_error": "In our tests on 28 metals, its plasma frequencies missed the measured ones by 13% in the median and were mostly too high, most of all in the magnets Fe and FeSn, at 1.7 and 2.6 times the measured."}, "notes": ["BoltzTraP2 interpolated the bands from 638 irreducible k-points. The sums over the Fermi surface are at 300 K, without spin–orbit coupling. The plasma frequency is Drude's, unscreened. All electrons are taken to have one mean free path λ, which isn't calculated. Correlations that make electrons heavier are left out."], "structure": {"cell": {"a": 5.71, "b": 14.126, "c": 3.478}, "sites": [["La", "4i", 0, 0.1659, 0], ["Rh", "4j", 0, 0.3569, 0.5], ["N", "4f", 0.25, 0.25, 0.5], ["N", "8q", 0.2375, 0.4576, 0.5]], "relaxed_in": "r²SCAN", "starting_structure": "a calculated one from the Alexandria database"}, "values": {"plasma_frequency_eV": 2.59, "rms_fermi_velocity_1e5_m_per_s": 4.33, "resistivity_times_mean_free_path_1e-16_ohm_m2": 34.7, "lowest_plasma_frequency_eV": 2.08, "highest_plasma_frequency_eV": 3.34, "resistivity_times_mean_free_path_along_best_axis_1e-16_ohm_m2": 25.3, "resistivity_times_mean_free_path_along_worst_axis_1e-16_ohm_m2": 44.6}, "ground_state": {"method": "r²SCAN", "program": "dft", "energy_above_hull_meV_per_atom": 51, "magnetic_order": "none"}, "notes_on_the_results": {"notes": ["The plasma frequency is 3.34 eV along b, 2.14 along c and 2.08 along a, with a root mean square of 2.59. On their own k-mesh, these sums have 0.19 states per eV and atom at the Fermi level.", "The resistivity times λ is 25.3 × 10⁻¹⁶ Ω m² along b, 40.9 along c and 44.6 along a, with a harmonic mean of 34.7."]}, "run_times": {"this_property": ["r²SCAN single point with band energies, 5 runs (10 atoms, 320 k-points): from 6 s (bands at 104 k-points) to 20 s (bands at 638 k-points) on 16 vCPUs, summing to 52 s.", "BoltzTraP2, band interpolation and Boltzmann transport, 3 runs (10 atoms, 4 bands): from 3 s (104 irreducible k-points) to 4 s (638 irreducible k-points) on 4 vCPUs (Intel Xeon), summing to 10 s.", "Together these used 15 vCPU-minutes."]}}